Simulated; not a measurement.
{"formula": "SrTi3(BO3)4", "space_group": "C2", "property": "band gap and magnetic moments under pressure", "method": {"name": "r²SCAN+U (U = 1.4 eV on Ti), from cells of slightly less and more volume with the shape and atoms relaxed, at 0 K", "program": "dft", "known_error": "In our tests of r²SCAN on nine mostly stiff crystals without moments, the gap's dE/d ln V was on average 1.0 eV from the measured one and its dE/dP 7 meV per GPa, though a soft crystal's error per GPa can be many times that, and those tests say nothing of a magnet's slopes."}, "notes": ["The remaining notes are on the crystal's structure and ground state.", "r²SCAN+U can choose the wrong magnetic order, or give one to a crystal that really has none.", "A U can give moments to a compound with one d electron that really has none, as it does the metal SrVO₃, and VO₂, whose ions really pair.", "With a U, an order of the d orbitals can distort a crystal far more than it really does."], "caution": "Some of these results are doubtful; see the notes after them.", "structure": {"cell": {"a": 7.695, "b": 9.563, "c": 6.2, "beta": 112.9}, "sites": [["Sr", "2a", 0, 0, 0], ["Ti", "2a", 0, 0.438, 0], ["Ti", "4c", 0.226, 0.7671, 0.5553], ["B", "2b", 0, 0.0463, 0.5], ["B", "2b", 0, 0.4902, 0.5], ["B", "4c", 0.2194, 0.7152, 0.0607], ["O", "2b", 0, 0.6319, 0.5], ["O", "2b", 0, 0.9011, 0.5], ["O", "4c", 0.0602, 0.4176, 0.3464], ["O", "4c", 0.096, 0.1143, 0.3881], ["O", "4c", 0.1761, 0.7917, 0.2141], ["O", "4c", 0.1886, 0.5717, 0.0341], ["O", "4c", 0.1962, 0.2786, 0.0763]], "relaxed_in": "r²SCAN+U (U = 1.4 eV on Ti)", "starting_structure": "a calculated one from the Alexandria database"}, "values": {"gap_slope_with_pressure_meV_per_GPa": null, "gap_slope_with_log_volume_eV": null, "least_direct_gap_slope_with_log_volume_eV": null, "log_moment_slope_with_log_volume": 0.18, "hydrostatic_bulk_modulus_GPa": 144}, "ground_state": {"method": "r²SCAN+U", "program": "dft", "energy_above_hull_meV_per_atom": 14, "band_gap_eV": 0.76, "magnetic_order": "antiferromagnetic", "kind_of_order_is_decided_in_this_method": false}, "notes_on_the_results": {"notes": ["With 2% less and more volume (steps of 0.02 in ln V), and the shape and atoms relaxed, in the same magnetic order, the pressure changes by +2.95 and −2.79 GPa, which is a bulk modulus of 144 GPa. Each 1% of volume changes a by 0.39%, b by 0.16% and c by 0.23%, and the angles too.", "The r²SCAN+U gap changes by −20 meV when squeezed and by +8 meV when stretched. Those make no single slope. The squeezed side alone gives a dE/d ln V of 0.98 eV and the stretched side 0.38, and neither counts as a result.", "The least direct gap changes by −17 meV when squeezed and by +3 meV when stretched. Those make no single slope. The squeezed side alone gives a dE/d ln V of 0.83 eV and the stretched side 0.16, and neither counts as a result.", "The integral of the spin density's size, which is 0.11 μB per atom, changes by −0.21% when squeezed and by +0.51% when stretched, so d ln m/d ln V is 0.18.", "The remaining notes are on the crystal's structure and ground state.", "The crystal's relaxation began in space group R32 with 20 atoms in the primitive cell, and didn't keep that symmetry.", "Against the structure on which the magnetic orders were first compared, the lowest one's relaxation strains the crystal by up to 1.5% and shifts atoms by up to 0.10 Å."]}, "run_times": {"this_property": ["r²SCAN+U relaxation in a fixed cell, 7 runs (40 atoms, 96 k-points, spin-polarised): from 2.1 min (5 steps) to 5.0 min (10 steps) on 16 vCPUs (AMD EPYC), summing to 23 min.", "r²SCAN+U single point with band energies, 3 runs (40 atoms, 96 k-points, spin-polarised): from 76 s (bands at 52 k-points) to 1.8 min (bands at 53 k-points) on 16 vCPUs (AMD EPYC), summing to 4.4 min.", "Together these used 7.4 vCPU-hours."]}}